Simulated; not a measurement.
{"formula": "Mg5Pt", "space_group": "P-62m", "property": "relaxed structure and formation energy", "method": {"name": "r²SCAN", "program": "our DFT code", "known_error": "On alloys and other crystals with few anions or none in our tests, it missed measured formation enthalpies by 0.05 eV per atom and volumes by 1.5% on average. Its competing phases and elements may have used any of our builds. Put on one zero, their energies agreed within 0.13 meV per atom in nine of ten, but about one magnetic run in fifty ended in another state."}, "notes": ["A learned potential took the relaxation's first steps, and DFT finished it. No distortion of lower symmetry was looked for, except any that an order of spins or orbitals brings, so the crystal may be unstable against one.", "The values with spin–orbit coupling rest on a further run, with no atom moved. All the others leave it out. In our tests on six compounds, our DFT code and VASP differed by 0.01 eV per atom on average in the coupling's effect on the formation energy.", "The hull is built from a list of measured and predicted phases of these elements, in the same method. Most of those were relaxed by a learned potential and then loosely by DFT, which in a few left the potential's cell as it was.", "In our tests the cohesive energies of 22 transition metals missed by 0.4 eV per atom on average, and a compound carries its elements' errors in proportion.", "The states at the Fermi level are averaged over about 0.1 eV.", "A label such as Mg1 counts that element's sites, in the structure's order.", "The formation energy is relative to hcp Mg and fcc Pt."], "values": {"formation_energy_eV_per_atom": -0.33, "energy_above_hull_meV_per_atom": 83, "cohesive_energy_eV_per_atom": 2.7, "band_gap_eV": 0.0, "states_at_fermi_level_per_eV_per_atom": 0.37, "unenhanced_sommerfeld_coefficient_mJ_per_K2_per_mol_of_atoms": 0.87, "density_g_per_cm3": 4.64, "volume_Å3_per_atom": 18.89, "magnetic_order": "none", "formation_energy_with_spin_orbit_eV_per_atom": -0.319, "band_gap_with_spin_orbit_eV": 0.0, "states_at_fermi_level_with_spin_orbit_per_eV_per_atom": 0.37, "dimensions_of_bonding": 3, "is_polar": false, "nearest_neighbours_Å": {"Mg–Mg": 2.82, "Mg–Pt": 2.88}, "neighbours": {"Mg1": "9 Mg (6 at 2.99 and 3 at 3.03 Å) and 3 Pt at 3.03 Å [anticuboctahedron]", "Mg2": "10 Mg (2 at 2.82, 4 at 2.99 and 4 at 3.14 Å) and 2 Pt at 2.88 Å [anticuboctahedron]", "Pt": "12 Mg (6 at 2.88 and 6 at 3.03 Å) [anticuboctahedron]"}, "lowest_mixture_of_other_formulas": [{"formula": "Mg3Pt", "space_group": "P6_3cm", "share_of_atoms": 0.667, "formation_energy_eV_per_atom": -0.62, "structure_is_from": "the Materials Project"}, {"formula": "Mg", "share_of_atoms": 0.333}], "energy_above_that_mixture_meV_per_atom": 83}, "structure": {"cell": {"a": 5.243, "c": 4.76}, "sites": [["Mg", "2c", "1/3", "2/3", 0], ["Mg", "3g", 0.3105, 0, 0.5], ["Pt", "1a", 0, 0, 0]], "relaxed_in": "r²SCAN", "before_relaxation": {"source": "a calculated one from the Alexandria database", "space_group": "P-62m", "cell": {"a": 5.261, "c": 4.808}, "sites": [["Mg", "2c", "1/3", "2/3", 0], ["Mg", "3g", 0.3137, 0, 0.5], ["Pt", "1a", 0, 0, 0]]}}, "notes_on_the_results": {"notes": ["Another structure of this formula, one from the Materials Project in space group C2/m, lies 4 meV per atom below the crystal, which counts as a tie, and its volume is about 3% larger.", "No moments survive from a start with parallel spins."]}, "run_times": {"relaxation_and_ground_state": ["The learned potential PET-MAD, first guess at the structure, which DFT may not use (6 atoms): 18 s on 4 vCPUs (AMD EPYC).", "Our DFT code, r²SCAN single point, 4 runs (6 atoms): from 5 s (392 k-points, light settings) to 8 s (392 k-points, spin-polarised, light settings) on 4 vCPUs (AMD EPYC), summing to 26 s.", "Our DFT code, r²SCAN relaxation (6 atoms, 392 k-points, 5 steps): 11 s on 4 vCPUs (AMD EPYC).", "Our DFT code, r²SCAN single point with band energies (6 atoms, 8×8×8 k-mesh, bands at 188 k-points): 10 s on 4 vCPUs (AMD EPYC).", "Our DFT code, r²SCAN single point with density of states (6 atoms, 6×6×6 k-mesh, 12×12×12 k-mesh for the density of states): 8 s on 4 vCPUs (AMD EPYC).", "Our DFT code, r²SCAN+SOC single point with density of states (6 atoms, 6×6×6 k-mesh, 12×12×12 k-mesh for the density of states): 8 s on 16 vCPUs (AMD EPYC).", "Together these used 7.0 vCPU-minutes."]}}